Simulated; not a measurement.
{"formula": "CuGaS2", "space_group": "I-42d", "property": "how the gap and the moments change with volume and pressure", "method": {"name": "a calculation under pressure, starting from the crystal as relaxed in RPBE", "program": "our DFT code", "run_in": "RPBE", "as_run": ["Our DFT code calculated the response to pressure, in RPBE."], "in_general": "The crystal is held at 2% less and more volume, or 1% if its gap is narrow, with its shape and atoms relaxed, in the ground state's own method and magnetic order. The gap is that method's own, and not a hybrid's. No slope counts where the two sides differ widely, as when another band edge or spin state takes over. Our DFT code or VASP gives each cell's forces, stress, moments and levels. Our DFT code relaxes the atoms, and our own scripts do so for VASP, whose stress they correct for its cutoff. They also choose the cells and take differences."}, "notes": ["Our DFT code calculated the response to pressure, in RPBE."], "values": {"gap's_slope_with_the_logarithm_of_the_volume_in_eV": -4.57, "gap's_slope_with_pressure_in_meV_per_GPa": 68.9, "least_direct_gap's_slope_with_the_logarithm_of_the_volume_in_eV": -4.57, "growth_of_the_moments_for_1%_more_volume_in_%": null, "bulk_modulus_under_hydrostatic_pressure_in_GPa": 66}, "structure": {"cell": {"a": 5.438, "c": 10.749}, "sites": [["Cu", "4a", 0, 0, 0], ["Ga", "4b", 0, 0, 0.5], ["S", "8d", 0.2501, 0.25, 0.125]], "relaxed_in": "RPBE", "starting_structure": "a measured one from the Crystallography Open Database"}, "notes_on_the_results": {"notes": ["Under pressure: with 2% less and more volume (steps of 0.02 in ln V), and the shape and atoms relaxed, the pressure changes by +1.39 and −1.26 GPa, which is a bulk modulus of 66.3 GPa. Each 1% of volume changes a by 0.34% and c by 0.31%.", "The RPBE gap changes by +93 meV when squeezed and by −90 meV when stretched, so dE/d ln V is −4.57 eV and dE/dP is 68.9 meV per GPa.", "The gap stays direct, so the least direct gap has the same slope."]}, "run_times": {"this_calculation": ["Our DFT code, RPBE relaxation in a fixed cell, 5 runs (8 atoms, 245 k-points): from 5 s (1 step) to 12 s (3 steps) on 4 vCPUs (AMD EPYC), summing to 42 s.", "Our DFT code, RPBE single point with band energies, 3 runs (8 atoms, 147 k-points, bands at 40 k-points): 7 to 9 s each on 4 vCPUs (AMD EPYC), summing to 23 s.", "Together these used 4.3 vCPU-minutes."]}}